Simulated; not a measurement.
{"formula": "HfZrAl4", "space_group": "F-43m", "property": "phonon-limited electrical resistivity", "method": {"name": "Harmonic phonons and their coupling to the electrons by linear response in r²SCAN, without spin–orbit coupling, and then the Boltzmann equation, whose result our own script scales to the converged plasma energy", "program": "dft", "known_error": "In our tests it gave 0.35 to 1.6 times the measured resistivities of 37 compounds, and typically 0.85 times."}, "notes": ["Hf and Zr are ordered here on sites with like surroundings, over which a real sample may mix them at random. The resistivity is the ordered model's. Scattering by disorder is left out, and can far outweigh the phonons', so the disordered alloy's may be many times higher.", "The mesh of phonons stands for a supercell 13 Å wide. The electrons' smearing of 0.4 eV, with which the phonons were calculated, can hide a weak charge-density wave. For the sums over the Fermi surface, the phonons and their coupling were interpolated onto a much denser mesh.", "The wire is a square one along an edge of the cubic cell, whose walls scatter every electron diffusely. Wires in other directions may differ: in our two tests on cubic metals, they gave up to 7% more in NiAl, and about twice as much in ReO₃.", "In our tests on 20 superconductors, λ in r²SCAN was typically 1.5 times the value inferred from experiment."], "caution": "Some of these results are doubtful; see the notes after them.", "values": {"resistivity_300K_microohm_cm": 31, "resistivity_rise_300K_percent_per_K": 0.38, "resistivity_77K_microohm_cm": 3.9, "resistivity_of_8nm_wire_along_best_of_three_axes_300K_microohm_cm": 120, "current_weighted_mean_free_path_300K_nm": 32, "drude_lifetime_300K_fs": 62, "electronic_thermal_conductivity_by_wiedemann_franz_300K_W_per_m_K": 24, "plasma_energy_eV": 1.6, "root_mean_square_fermi_speed_1e6_m_per_s": 0.32, "states_of_both_spins_at_fermi_level_per_eV_per_atom": 0.17, "electron_phonon_coupling_lambda": 0.07, "transport_electron_phonon_coupling": 0.08, "phonon_energy_below_which_half_of_the_transport_coupling_lies_meV": 20, "phonon_energy_below_which_half_of_the_resistivity_at_77K_lies_meV": 18}, "structure": {"cell": {"a": 7.467}, "sites": [["Hf", "4a", 0, 0, 0], ["Zr", "4c", 0.25, 0.25, 0.25], ["Al", "16e", 0.6251, 0.6251, 0.6251]], "relaxed_in": "r²SCAN", "starting_structure": "a calculated one from the Alexandria database"}, "ground_state": {"method": "r²SCAN", "program": "dft", "energy_above_hull_meV_per_atom": 5, "magnetic_order": "none"}, "notes_on_the_results": {"notes": ["The ground state is a semimetal, whose bands overlap by under 0.5 eV, so the values depend strongly on where the functional puts the bands' edges. Two such crystals that we compared with measurements got only about a third of their measured resistivities.", "The density of states is averaged over much less than 0.1 eV, and a mean over that range differs from it.", "In μΩ cm, the resistivity is 1207 times the transport coupling, λ_tr, over the square of the plasma energy in eV, times 0.93 for how fully 300 K excites the phonons, and times 0.86 for the rest: the current favours the states that scatter least, and the bands change within kT of the Fermi level. The rise with temperature and the value at 77 K are by Ziman's formula, which at 77 K lay 10 to 80% above the full Boltzmann equation in our tests.", "The mean free path isn't scaled to the converged plasma energy, and its convergence with the mesh for the Fermi surface wasn't checked. With an eighth of the points on the mesh for the Fermi surface, the resistivity comes out 1% lower, and the wire's differs by 1%. The full mesh's density of states is within 3% of the converged one. The phonons' own mesh wasn't refined. At q = (0.5, 0.5, 0.5) in the reciprocal axes of the cell that is given, where a distortion would double the primitive cell, the phonons are merely interpolated, so an instability there could be missed."]}, "run_times": {"this_property": ["r²SCAN single point, 2 runs (6 atoms): 10 s (5×5×5 k-mesh) and 16 s (1,024 k-points) on 4 vCPUs (Intel Xeon).", "r²SCAN relaxation (6 atoms, 7×7×7 k-mesh, 2 steps): 13 s on 4 vCPUs (Intel Xeon).", "r²SCAN DFPT electron–phonon coupling with its ground state, Boltzmann resistivity and Eliashberg equations (6 atoms, 432 k-points, 16-point q-mesh, 8,192-point fine k- and q-mesh): 15 min on 16 vCPUs (Intel Xeon).", "Together these used 4.1 vCPU-hours."]}}